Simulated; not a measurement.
{"material": "amorphous Al₀.₉Ga₀.₁O₁.₅ on GaN", "family": "amorphous insulators on GaN and silicon carbide", "design": {"channel": "GaN", "host": "Al", "guest": "Ga", "share": 0.1, "nitrogen": 0}, "what": "one periodic stack of amorphous Al₀.₉Ga₀.₁O₁.₅ and GaN(0001), with two interfaces", "formula": "Al47Ga125H18N120O87", "method": "Quenched from the melt with the learned potential PET-MAD, and partly relaxed in r²SCAN with the channel's inner planes held. The barriers use this stack's line-up, HSE06 edges for the channel, and dielectric-dependent PBE0 edges for the vibrating glass. The channel is two mirrored halves, whose backs are capped with hydrogen and face each other across a gap.", "check_against_measurements": {"summary": "Barriers for holes were compared with 18 photoemission values from three groups, mostly of simple oxides on GaN. A change of insulator within one group's values was 0.63 eV off, against 1.03 eV for predicting no change, but among the metal oxides alone it was hardly better than predicting no change. Barriers for electrons failed the same check (1.6 eV off, no better than no change), and oxynitrides, the interface's own dipole and the other properties are unchecked.", "properties": {"barrier for holes": {"bar": "missed, with an error in a change of 0.63 eV, where 0.5 was allowed and predicting no change gives 1.03", "least_change_taken_as_resolved": "0.65 eV"}}, "failed": {"barrier for electrons": "an error in a change of 1.63 eV, against a bar of 0.50 and 1.60 for predicting no change"}}, "known_limit": "Against 12 measured cases on GaN and SiC, ten of this method's conduction edges were within about 0.8 eV, as often high as low. MgO's was about 3 eV too low, and that of an oxide of Al and Ti 1.5 eV too high. So a change in the barrier for electrons between insulators was no better than predicting none.", "caveats": ["By our own rule, a cell is partly crystallised if its cations' strongest Bragg peak is over half a perfect crystal's. Glassy ones have 0.15 to 0.4 of it, and some lie between.", "The hybrid's gaps of these glasses can miss those of real films by about 2 eV either way. Silica's is 9.9 eV against a measured 8.9 (Afanas'ev and Stesmans, 2000), and MgO's barriers on GaN are 2.3 eV for holes and 0.1 for electrons, against a measured 1.2 and 2.8 (Supardan and colleagues, 2019)."], "against_photoemission": "This very pair wasn't compared. In the check's Al₂O₃ on GaN, the insulator's conduction edge over the channel's valence edge is 0.13 eV above the median of 3 series of measurements (whose values span 0.8 eV), and the barrier for holes is within 0.1 eV of the median of 2 series of measurements (whose values span 0.8 eV). This design may miss by another amount.", "quench_ps": 14.1, "partly_crystallised": false, "strongest_bragg_peak_of_the_cations": 0.189, "barriers_ev": {"electrons": 2.132, "holes": 1.509}, "r2scan_gap_at_one_k_point_ev": 1.822, "largest_force_left_ev_angstrom": 0.027, "structure_from_learned_potential": {"lattice_angstrom": [[9.567, 5.524, 0.0], [-9.567, 5.524, 0.0], [0.0, 0.0, 45.467]], "sites_fractional": [["Ga", 0.9991, 0.498, 0.6149], ["Ga", 0.1721, 0.834, 0.6186], ["Ga", 0.002, 0.0032, 0.6164], ["Ga", 0.1642, 0.3277, 0.6163], ["Ga", 0.3317, 0.662, 0.6179], ["Ga", 0.3327, 0.1619, 0.6131], ["Ga", 0.4968, 0.4894, 0.6185], ["Ga", 0.667, 0.8327, 0.6189], ["Ga", 0.5034, 0.9995, 0.6147], ["Ga", 0.6697, 0.3336, 0.6145], ["Ga", 0.8361, 0.6719, 0.6176], ["Ga", 0.8263, 0.157, 0.6166], ["N", 0.1674, 0.6665, 0.6033], ["N", 0.3346, 0.9946, 0.6021], ["N", 0.1666, 0.1641, 0.6011], ["N", 0.3329, 0.4965, 0.6037], ["N", 0.5002, 0.8288, 0.604], ["N", 0.5011, 0.3292, 0.6015], ["N", 0.6631, 0.6632, 0.6051], ["N", 0.8302, 0.9943, 0.6024], ["N", 0.6671, 0.1651, 0.6013], ["N", 0.8362, 0.5063, 0.6023], ["N", 0.0061, 0.8359, 0.6041], ["N", 0.9957, 0.3271, 0.6034], ["Ga", 0.1673, 0.6675, 0.5602], ["Ga", 0.333, 0.9985, 0.5593], ["Ga", 0.166, 0.1662, 0.559], ["Ga", 0.3336, 0.4996, 0.5605], ["Ga", 0.5004, 0.8321, 0.5603], ["Ga", 0.5004, 0.3335, 0.5592], ["Ga", 0.6659, 0.6662, 0.561], ["Ga", 0.8326, 0.9991, 0.5598], ["Ga", 0.667, 0.1666, 0.5591], ["Ga", 0.8339, 0.5016, 0.5596], ["Ga", 0.0014, 0.8338, 0.5605], ["Ga", 0.9993, 0.3319, 0.56], ["N", 0.0, 0.5, 0.5459], ["N", 0.1667, 0.8333, 0.5459], ["N", 0.0, 0.0, 0.5459], ["N", 0.1667, 0.3333, 0.5459], ["N", 0.3333, 0.6667, 0.5459], ["N", 0.3333, 0.1667, 0.5459], ["N", 0.5, 0.5, 0.5459], ["N", 0.6667, 0.8333, 0.5459], ["N", 0.5, 0.0, 0.5459], ["N", 0.6667, 0.3333, 0.5459], ["N", 0.8333, 0.6667, 0.5459], ["N", 0.8333, 0.1667, 0.5459], ["Ga", 0.0, 0.5, 0.5028], ["Ga", 0.1667, 0.8333, 0.5028], ["Ga", 0.0, 0.0, 0.5028], ["Ga", 0.1667, 0.3333, 0.5028], ["Ga", 0.3333, 0.6667, 0.5028], ["Ga", 0.3333, 0.1667, 0.5028], ["Ga", 0.5, 0.5, 0.5028], ["Ga", 0.6667, 0.8333, 0.5028], ["Ga", 0.5, 0.0, 0.5028], ["Ga", 0.6667, 0.3333, 0.5028], ["Ga", 0.8333, 0.6667, 0.5028], ["Ga", 0.8333, 0.1667, 0.5028], ["N", 0.1667, 0.6667, 0.4888], ["N", 0.3333, 1.0, 0.4888], ["N", 0.1667, 0.1667, 0.4888], ["N", 0.3333, 0.5, 0.4888], ["N", 0.5, 0.8333, 0.4888], ["N", 0.5, 0.3333, 0.4888], ["N", 0.6667, 0.6667, 0.4888], ["N", 0.8333, 1.0, 0.4888], ["N", 0.6667, 0.1667, 0.4888], ["N", 0.8333, 0.5, 0.4888], ["N", 0.0, 0.8333, 0.4888], ["N", 1.0, 0.3333, 0.4888], ["Ga", 0.1667, 0.6667, 0.4457], ["Ga", 0.3333, 1.0, 0.4457], ["Ga", 0.1667, 0.1667, 0.4457], ["Ga", 0.3333, 0.5, 0.4457], ["Ga", 0.5, 0.8333, 0.4457], ["Ga", 0.5, 0.3333, 0.4457], ["Ga", 0.6667, 0.6667, 0.4457], ["Ga", 0.8333, 1.0, 0.4457], ["Ga", 0.6667, 0.1667, 0.4457], ["Ga", 0.8333, 0.5, 0.4457], ["Ga", 0.0, 0.8333, 0.4457], ["Ga", 1.0, 0.3333, 0.4457], ["N", 0.0, 0.5, 0.4316], ["N", 0.1667, 0.8333, 0.4316], ["N", 0.0, 0.0, 0.4316], ["N", 0.1667, 0.3333, 0.4316], ["N", 0.3333, 0.6667, 0.4316], ["N", 0.3333, 0.1667, 0.4316], ["N", 0.5, 0.5, 0.4316], ["N", 0.6667, 0.8333, 0.4316], ["N", 0.5, 0.0, 0.4316], ["N", 0.6667, 0.3333, 0.4316], ["N", 0.8333, 0.6667, 0.4316], ["N", 0.8333, 0.1667, 0.4316], ["Ga", 0.0, 0.5, 0.3886], ["Ga", 0.1667, 0.8333, 0.3886], ["Ga", 0.0, 0.0, 0.3886], ["Ga", 0.1667, 0.3333, 0.3886], ["Ga", 0.3333, 0.6667, 0.3886], ["Ga", 0.3333, 0.1667, 0.3886], ["Ga", 0.5, 0.5, 0.3886], ["Ga", 0.6667, 0.8333, 0.3886], ["Ga", 0.5, 0.0, 0.3886], ["Ga", 0.6667, 0.3333, 0.3886], ["Ga", 0.8333, 0.6667, 0.3886], ["Ga", 0.8333, 0.1667, 0.3886], ["N", 0.1667, 0.6667, 0.3745], ["N", 0.3333, 1.0, 0.3745], ["N", 0.1667, 0.1667, 0.3745], ["N", 0.3333, 0.5, 0.3745], ["N", 0.5, 0.8333, 0.3745], ["N", 0.5, 0.3333, 0.3745], ["N", 0.6667, 0.6667, 0.3745], ["N", 0.8333, 1.0, 0.3745], ["N", 0.6667, 0.1667, 0.3745], ["N", 0.8333, 0.5, 0.3745], ["N", 0.0, 0.8333, 0.3745], ["N", 1.0, 0.3333, 0.3745], ["H", 0.3333, 1.0, 0.3521], ["H", 0.1667, 0.1667, 0.3521], ["H", 0.3333, 0.5, 0.3521], ["H", 0.5, 0.8333, 0.3521], ["H", 0.6667, 0.6667, 0.3521], ["H", 0.6667, 0.1667, 0.3521], ["H", 0.8333, 0.5, 0.3521], ["H", 0.0, 0.8333, 0.3521], ["H", 1.0, 0.3333, 0.3521], ["Ga", 0.9984, 0.5018, 0.0022], ["Ga", 0.1668, 0.8331, 0.0063], ["Ga", 0.9985, 0.9948, 0.9975], ["Ga", 0.167, 0.334, 0.0005], ["Ga", 0.3252, 0.6625, 0.9983], ["Ga", 0.3332, 0.171, 0.0006], ["Ga", 0.5039, 0.5055, 0.0022], ["Ga", 0.6749, 0.838, 0.9984], ["Ga", 0.4938, 0.9927, 0.9941], ["Ga", 0.6638, 0.333, 0.0002], ["Ga", 0.8281, 0.6617, 0.0007], ["Ga", 0.8282, 0.1666, 0.9982], ["N", 0.1658, 0.6643, 0.0166], ["N", 0.3384, 0.0051, 0.0134], ["N", 0.1616, 0.1636, 0.0134], ["N", 0.3333, 0.502, 0.0142], ["N", 0.4989, 0.8307, 0.0108], ["N", 0.499, 0.3346, 0.015], ["N", 0.6687, 0.6714, 0.0149], ["N", 0.8398, 0.0073, 0.0138], ["N", 0.658, 0.1602, 0.0121], ["N", 0.8305, 0.4982, 0.0154], ["N", 0.9944, 0.8316, 0.0147], ["N", 0.9976, 0.3306, 0.0137], ["Ga", 0.167, 0.6652, 0.0584], ["Ga", 0.3367, 0.0025, 0.0569], ["Ga", 0.1651, 0.1656, 0.0567], ["Ga", 0.3333, 0.5008, 0.0571], ["Ga", 0.5, 0.8334, 0.0553], ["Ga", 0.5003, 0.3335, 0.0574], ["Ga", 0.6673, 0.6681, 0.0574], ["Ga", 0.8349, 0.0016, 0.0565], ["Ga", 0.665, 0.1649, 0.0558], ["Ga", 0.833, 0.4999, 0.0576], ["Ga", 0.9979, 0.8335, 0.0575], ["Ga", 0.9991, 0.3319, 0.0568], ["N", 0.0, 0.5, 0.0712], ["N", 0.1667, 0.8333, 0.0712], ["N", 0.0, 0.0, 0.0712], ["N", 0.1667, 0.3333, 0.0712], ["N", 0.3333, 0.6667, 0.0712], ["N", 0.3333, 0.1667, 0.0712], ["N", 0.5, 0.5, 0.0712], ["N", 0.6667, 0.8333, 0.0712], ["N", 0.5, 0.0, 0.0712], ["N", 0.6667, 0.3333, 0.0712], ["N", 0.8333, 0.6667, 0.0712], ["N", 0.8333, 0.1667, 0.0712], ["Ga", 0.0, 0.5, 0.1142], ["Ga", 0.1667, 0.8333, 0.1142], ["Ga", 0.0, 0.0, 0.1142], ["Ga", 0.1667, 0.3333, 0.1142], ["Ga", 0.3333, 0.6667, 0.1142], ["Ga", 0.3333, 0.1667, 0.1142], ["Ga", 0.5, 0.5, 0.1142], ["Ga", 0.6667, 0.8333, 0.1142], ["Ga", 0.5, 0.0, 0.1142], ["Ga", 0.6667, 0.3333, 0.1142], ["Ga", 0.8333, 0.6667, 0.1142], ["Ga", 0.8333, 0.1667, 0.1142], ["N", 0.1667, 0.6667, 0.1283], ["N", 0.3333, 1.0, 0.1283], ["N", 0.1667, 0.1667, 0.1283], ["N", 0.3333, 0.5, 0.1283], ["N", 0.5, 0.8333, 0.1283], ["N", 0.5, 0.3333, 0.1283], ["N", 0.6667, 0.6667, 0.1283], ["N", 0.8333, 1.0, 0.1283], ["N", 0.6667, 0.1667, 0.1283], ["N", 0.8333, 0.5, 0.1283], ["N", 0.0, 0.8333, 0.1283], ["N", 1.0, 0.3333, 0.1283], ["Ga", 0.1667, 0.6667, 0.1714], ["Ga", 0.3333, 1.0, 0.1714], ["Ga", 0.1667, 0.1667, 0.1714], ["Ga", 0.3333, 0.5, 0.1714], ["Ga", 0.5, 0.8333, 0.1714], ["Ga", 0.5, 0.3333, 0.1714], ["Ga", 0.6667, 0.6667, 0.1714], ["Ga", 0.8333, 1.0, 0.1714], ["Ga", 0.6667, 0.1667, 0.1714], ["Ga", 0.8333, 0.5, 0.1714], ["Ga", 0.0, 0.8333, 0.1714], ["Ga", 1.0, 0.3333, 0.1714], ["N", 0.0, 0.5, 0.1854], ["N", 0.1667, 0.8333, 0.1854], ["N", 0.0, 0.0, 0.1854], ["N", 0.1667, 0.3333, 0.1854], ["N", 0.3333, 0.6667, 0.1854], ["N", 0.3333, 0.1667, 0.1854], ["N", 0.5, 0.5, 0.1854], ["N", 0.6667, 0.8333, 0.1854], ["N", 0.5, 0.0, 0.1854], ["N", 0.6667, 0.3333, 0.1854], ["N", 0.8333, 0.6667, 0.1854], ["N", 0.8333, 0.1667, 0.1854], ["Ga", 0.0, 0.5, 0.2285], ["Ga", 0.1667, 0.8333, 0.2285], ["Ga", 0.0, 0.0, 0.2285], ["Ga", 0.1667, 0.3333, 0.2285], ["Ga", 0.3333, 0.6667, 0.2285], ["Ga", 0.3333, 0.1667, 0.2285], ["Ga", 0.5, 0.5, 0.2285], ["Ga", 0.6667, 0.8333, 0.2285], ["Ga", 0.5, 0.0, 0.2285], ["Ga", 0.6667, 0.3333, 0.2285], ["Ga", 0.8333, 0.6667, 0.2285], ["Ga", 0.8333, 0.1667, 0.2285], ["N", 0.1667, 0.6667, 0.2426], ["N", 0.3333, 1.0, 0.2426], ["N", 0.1667, 0.1667, 0.2426], ["N", 0.3333, 0.5, 0.2426], ["N", 0.5, 0.8333, 0.2426], ["N", 0.5, 0.3333, 0.2426], ["N", 0.6667, 0.6667, 0.2426], ["N", 0.8333, 1.0, 0.2426], ["N", 0.6667, 0.1667, 0.2426], ["N", 0.8333, 0.5, 0.2426], ["N", 0.0, 0.8333, 0.2426], ["N", 1.0, 0.3333, 0.2426], ["H", 0.3333, 1.0, 0.265], ["H", 0.1667, 0.1667, 0.265], ["H", 0.3333, 0.5, 0.265], ["H", 0.5, 0.8333, 0.265], ["H", 0.6667, 0.6667, 0.265], ["H", 0.6667, 0.1667, 0.265], ["H", 0.8333, 0.5, 0.265], ["H", 0.0, 0.8333, 0.265], ["H", 1.0, 0.3333, 0.265], ["Ga", 0.4886, 0.1861, 0.7393], ["Al", 0.2288, 0.2103, 0.7431], ["O", 0.237, 0.4693, 0.9072], ["O", 0.6814, 0.863, 0.6617], ["O", 0.9958, 0.9316, 0.8274], ["O", 0.7034, 0.4543, 0.8518], ["Al", 0.9714, 0.9135, 0.7383], ["Al", 0.2376, 0.9246, 0.7615], ["O", 0.0041, 0.6545, 0.6993], ["Al", 0.7968, 0.6093, 0.7778], ["O", 0.1906, 0.9573, 0.7962], ["O", 0.1964, 0.8916, 0.8613], ["O", 0.6344, 0.5602, 0.7595], ["O", 0.6618, 0.0425, 0.7165], ["O", 0.065, 0.676, 0.8193], ["O", 0.441, 0.4173, 0.853], ["O", 0.2114, 0.2134, 0.7034], ["O", 0.4789, 0.171, 0.6977], ["O", 0.3433, 0.7712, 0.9083], ["O", 0.4934, 0.8974, 0.8244], ["O", 0.9602, 0.0041, 0.7688], ["O", 0.7962, 0.1607, 0.9569], ["O", 0.0769, 0.7355, 0.9196], ["Al", 0.8399, 0.6352, 0.6909], ["O", 0.1634, 0.291, 0.6556], ["O", 0.2312, 0.2091, 0.7834], ["Al", 0.26, 0.7933, 0.941], ["O", 0.1998, 0.7624, 0.7505], ["Al", 0.8692, 0.0499, 0.8754], ["Al", 0.3763, 0.651, 0.694], ["O", 0.2678, 0.6458, 0.9586], ["Ga", 0.8384, 0.3626, 0.9397], ["O", 0.164, 0.0083, 0.7391], ["O", 0.6548, 0.911, 0.9112], ["O", 0.787, 0.8685, 0.8656], ["O", 0.9287, 0.0872, 0.9121], ["O", 0.9295, 0.7224, 0.7516], ["Al", 0.192, 0.3552, 0.7905], ["O", 0.7028, 0.6417, 0.9057], ["O", 0.4823, 0.3887, 0.9161], ["Al", 0.0023, 0.7861, 0.9482], ["Al", 0.1281, 0.5589, 0.8334], ["O", 0.3175, 0.1337, 0.6536], ["Al", 0.6614, 0.4994, 0.9385], ["O", 0.7485, 0.8768, 0.9618], ["O", 0.6795, 0.3587, 0.9605], ["O", 0.5195, 0.507, 0.9619], ["Al", 0.1451, 0.6492, 0.6758], ["O", 0.2134, 0.2257, 0.9092], ["Al", 0.6351, 0.3272, 0.6866], ["O", 0.9781, 0.0138, 0.656], ["O", 0.4599, 0.8325, 0.7011], ["Al", 0.8771, 0.1, 0.785], ["O", 0.8209, 0.6779, 0.8128], ["Al", 0.6507, 0.7592, 0.8919], ["O", 0.3193, 0.2063, 0.9609], ["Al", 0.0916, 0.7315, 0.8821], ["O", 0.6788, 0.4892, 0.7022], ["Al", 0.3061, 0.6205, 0.883], ["O", 0.6561, 0.237, 0.758], ["Al", 0.0388, 0.6506, 0.738], ["O", 0.7815, 0.7449, 0.7092], ["Ga", 0.5842, 0.0428, 0.8482], ["O", 0.9448, 0.4296, 0.8414], ["Al", 0.617, 0.5928, 0.7214], ["O", 0.7977, 0.1421, 0.6575], ["O", 0.2814, 0.5521, 0.843], ["O", 0.9872, 0.3578, 0.9188], ["O", 0.3946, 0.19, 0.8665], ["O", 0.7735, 0.3158, 0.7044], ["Al", 0.5797, 0.8397, 0.802], ["O", 0.816, 0.2329, 0.8031], ["Al", 0.1406, 0.4783, 0.9418], ["Al", 0.6215, 0.9746, 0.6791], ["O", 0.2023, 0.3693, 0.9597], ["O", 0.2141, 0.8398, 0.661], ["O", 0.4216, 0.3047, 0.745], ["Al", 0.3372, 0.0253, 0.8818], ["Al", 0.7697, 0.5519, 0.8847], ["O", 0.5832, 0.191, 0.8299], ["Al", 0.9164, 0.2573, 0.8385], ["O", 0.1574, 0.8208, 0.967], ["O", 0.9973, 0.2833, 0.6986], ["Al", 0.3614, 0.3739, 0.9445], ["O", 0.0401, 0.9686, 0.9548], ["Al", 0.3734, 0.3177, 0.886], ["O", 0.4868, 0.6686, 0.8756], ["Al", 0.8783, 0.5557, 0.8324], ["Al", 0.797, 0.8214, 0.827], ["Al", 0.8396, 0.8722, 0.6775], ["O", 0.5527, 0.3507, 0.8009], ["O", 0.992, 0.4746, 0.7451], ["O", 0.4498, 0.9405, 0.9526], ["Al", 0.6735, 0.2794, 0.7975], ["O", 0.0276, 0.1974, 0.8084], ["Ga", 0.3236, 0.2974, 0.6716], ["Al", 0.0767, 0.2785, 0.9022], ["O", 0.8333, 0.6568, 0.9595], ["Al", 0.5033, 0.909, 0.737], ["O", 0.8271, 0.4657, 0.7909], ["O", 0.0214, 0.2231, 0.8652], ["O", 0.8465, 0.7197, 0.6577], ["Al", 0.7931, 0.0151, 0.9386], ["O", 0.9257, 0.6673, 0.8662], ["O", 0.2686, 0.0026, 0.9167], ["O", 0.484, 0.4355, 0.6572], ["Al", 0.045, 0.1559, 0.6845], ["O", 0.4971, 0.0225, 0.8849], ["O", 0.1541, 0.626, 0.8711], ["Al", 0.0893, 0.0574, 0.7991], ["O", 0.7743, 0.4551, 0.9139], ["O", 0.714, 0.3482, 0.6531], ["O", 0.8976, 0.2198, 0.7557], ["Al", 0.3627, 0.019, 0.6711], ["Al", 0.4775, 0.419, 0.7779], ["O", 0.5983, 0.7053, 0.8202], ["O", 0.4655, 0.5767, 0.7086], ["O", 0.4138, 0.0031, 0.7484], ["Al", 0.1977, 0.0878, 0.9353], ["Al", 0.766, 0.2061, 0.7329], ["O", 0.7701, 0.1131, 0.8572], ["O", 0.9968, 0.485, 0.9623], ["Al", 0.9419, 0.3891, 0.7805], ["O", 0.3062, 0.6512, 0.658], ["O", 0.1074, 0.4581, 0.7975], ["O", 0.7663, 0.9483, 0.8056], ["Al", 0.4443, 0.5664, 0.8367], ["O", 0.9388, 0.9966, 0.7073], ["O", 0.1828, 0.3509, 0.7491], ["O", 0.1977, 0.5725, 0.706], ["Al", 0.0964, 0.4118, 0.7262], ["Ga", 0.8834, 0.3221, 0.6731], ["O", 0.5066, 0.0086, 0.6562], ["O", 0.3765, 0.4722, 0.7977], ["Al", 0.105, 0.8499, 0.8269], ["Al", 0.5025, 0.9238, 0.9155], ["O", 0.0099, 0.497, 0.6559], ["Al", 0.5304, 0.3188, 0.841], ["O", 0.5443, 0.8355, 0.7648]]}, "structure_after_r2scan": {"lattice_angstrom": [[9.567, 5.524, 0.0], [-9.567, 5.524, 0.0], [0.0, 0.0, 45.467]], "sites_fractional": [["Ga", 0.0008, 0.5023, 0.6152], ["Ga", 0.1736, 0.8361, 0.6189], ["Ga", 0.0038, 0.007, 0.6168], ["Ga", 0.1658, 0.3316, 0.6164], ["Ga", 0.3336, 0.6649, 0.6184], ["Ga", 0.3314, 0.1622, 0.6129], ["Ga", 0.5001, 0.4877, 0.6201], ["Ga", 0.6671, 0.8357, 0.6196], ["Ga", 0.5041, 0.0033, 0.6149], ["Ga", 0.6723, 0.3365, 0.6138], ["Ga", 0.8382, 0.6762, 0.6187], ["Ga", 0.8278, 0.1601, 0.6174], ["N", 0.1697, 0.669, 0.6032], ["N", 0.3351, 0.9962, 0.6018], ["N", 0.1673, 0.1676, 0.6009], ["N", 0.3379, 0.4991, 0.6046], ["N", 0.5014, 0.8325, 0.6042], ["N", 0.5014, 0.3296, 0.6016], ["N", 0.6634, 0.6645, 0.6062], ["N", 0.8307, 0.9967, 0.6027], ["N", 0.6689, 0.1675, 0.6012], ["N", 0.8384, 0.5111, 0.6022], ["N", 0.0075, 0.8391, 0.6044], ["N", 0.9968, 0.3306, 0.6036], ["Ga", 0.1676, 0.6678, 0.5602], ["Ga", 0.3331, 0.9986, 0.5592], ["Ga", 0.1659, 0.1666, 0.559], ["Ga", 0.3346, 0.5, 0.5609], ["Ga", 0.5006, 0.8327, 0.5606], ["Ga", 0.5003, 0.3337, 0.5592], ["Ga", 0.6658, 0.6662, 0.5614], ["Ga", 0.8325, 0.9994, 0.5601], ["Ga", 0.6673, 0.1666, 0.5591], ["Ga", 0.8346, 0.5027, 0.5596], ["Ga", 0.0015, 0.8341, 0.5608], ["Ga", 0.9992, 0.3323, 0.5602], ["N", 0.0, 0.5, 0.5459], ["N", 0.1667, 0.8333, 0.5459], ["N", 0.0, 0.0, 0.5459], ["N", 0.1667, 0.3333, 0.5459], ["N", 0.3333, 0.6667, 0.5459], ["N", 0.3333, 0.1667, 0.5459], ["N", 0.5, 0.5, 0.5459], ["N", 0.6667, 0.8333, 0.5459], ["N", 0.5, 0.0, 0.5459], ["N", 0.6667, 0.3333, 0.5459], ["N", 0.8333, 0.6667, 0.5459], ["N", 0.8333, 0.1667, 0.5459], ["Ga", 0.0, 0.5, 0.5028], ["Ga", 0.1667, 0.8333, 0.5028], ["Ga", 0.0, 0.0, 0.5028], ["Ga", 0.1667, 0.3333, 0.5028], ["Ga", 0.3333, 0.6667, 0.5028], ["Ga", 0.3333, 0.1667, 0.5028], ["Ga", 0.5, 0.5, 0.5028], ["Ga", 0.6667, 0.8333, 0.5028], ["Ga", 0.5, 0.0, 0.5028], ["Ga", 0.6667, 0.3333, 0.5028], ["Ga", 0.8333, 0.6667, 0.5028], ["Ga", 0.8333, 0.1667, 0.5028], ["N", 0.1667, 0.6667, 0.4888], ["N", 0.3333, 1.0, 0.4888], ["N", 0.1667, 0.1667, 0.4888], ["N", 0.3333, 0.5, 0.4888], ["N", 0.5, 0.8333, 0.4888], ["N", 0.5, 0.3333, 0.4888], ["N", 0.6667, 0.6667, 0.4888], ["N", 0.8333, 1.0, 0.4888], ["N", 0.6667, 0.1667, 0.4888], ["N", 0.8333, 0.5, 0.4888], ["N", 0.0, 0.8333, 0.4888], ["N", 1.0, 0.3333, 0.4888], ["Ga", 0.1667, 0.6667, 0.4457], ["Ga", 0.3333, 1.0, 0.4457], ["Ga", 0.1667, 0.1667, 0.4457], ["Ga", 0.3333, 0.5, 0.4457], ["Ga", 0.5, 0.8333, 0.4457], ["Ga", 0.5, 0.3333, 0.4457], ["Ga", 0.6667, 0.6667, 0.4457], ["Ga", 0.8333, 1.0, 0.4457], ["Ga", 0.6667, 0.1667, 0.4457], ["Ga", 0.8333, 0.5, 0.4457], ["Ga", 0.0, 0.8333, 0.4457], ["Ga", 1.0, 0.3333, 0.4457], ["N", 0.0, 0.5, 0.4316], ["N", 0.1667, 0.8333, 0.4316], ["N", 0.0, 0.0, 0.4316], ["N", 0.1667, 0.3333, 0.4316], ["N", 0.3333, 0.6667, 0.4316], ["N", 0.3333, 0.1667, 0.4316], ["N", 0.5, 0.5, 0.4316], ["N", 0.6667, 0.8333, 0.4316], ["N", 0.5, 0.0, 0.4316], ["N", 0.6667, 0.3333, 0.4316], ["N", 0.8333, 0.6667, 0.4316], ["N", 0.8333, 0.1667, 0.4316], ["Ga", 0.0, 0.5, 0.3886], ["Ga", 0.1667, 0.8333, 0.3886], ["Ga", 0.0, 0.0, 0.3886], ["Ga", 0.1667, 0.3333, 0.3886], ["Ga", 0.3333, 0.6667, 0.3886], ["Ga", 0.3333, 0.1667, 0.3886], ["Ga", 0.5, 0.5, 0.3886], ["Ga", 0.6667, 0.8333, 0.3886], ["Ga", 0.5, 0.0, 0.3886], ["Ga", 0.6667, 0.3333, 0.3886], ["Ga", 0.8333, 0.6667, 0.3886], ["Ga", 0.8333, 0.1667, 0.3886], ["N", 0.1667, 0.6667, 0.3745], ["N", 0.3333, 1.0, 0.3745], ["N", 0.1667, 0.1667, 0.3745], ["N", 0.3333, 0.5, 0.3745], ["N", 0.5, 0.8333, 0.3745], ["N", 0.5, 0.3333, 0.3745], ["N", 0.6667, 0.6667, 0.3745], ["N", 0.8333, 1.0, 0.3745], ["N", 0.6667, 0.1667, 0.3745], ["N", 0.8333, 0.5, 0.3745], ["N", 0.0, 0.8333, 0.3745], ["N", 1.0, 0.3333, 0.3745], ["H", 0.3333, 1.0, 0.3521], ["H", 0.1667, 0.1667, 0.3521], ["H", 0.3333, 0.5, 0.3521], ["H", 0.5, 0.8333, 0.3521], ["H", 0.6667, 0.6667, 0.3521], ["H", 0.6667, 0.1667, 0.3521], ["H", 0.8333, 0.5, 0.3521], ["H", 0.0, 0.8333, 0.3521], ["H", 1.0, 0.3333, 0.3521], ["Ga", 0.9979, 0.5014, 0.0021], ["Ga", 0.1662, 0.8328, 0.0062], ["Ga", 0.9984, 0.9948, 0.9976], ["Ga", 0.1665, 0.3339, 0.0005], ["Ga", 0.3247, 0.6622, 0.9984], ["Ga", 0.3328, 0.1708, 0.0005], ["Ga", 0.5034, 0.505, 0.0024], ["Ga", 0.6742, 0.8376, 0.9985], ["Ga", 0.4933, 0.9926, 0.9942], ["Ga", 0.6635, 0.3326, 0.0002], ["Ga", 0.8282, 0.6617, 0.0007], ["Ga", 0.8277, 0.1658, 0.9983], ["N", 0.1655, 0.6641, 0.0166], ["N", 0.3378, 0.0049, 0.0134], ["N", 0.1617, 0.1637, 0.0135], ["N", 0.3331, 0.5018, 0.0143], ["N", 0.4983, 0.8306, 0.0109], ["N", 0.4987, 0.3341, 0.015], ["N", 0.6685, 0.6711, 0.0149], ["N", 0.8394, 0.0067, 0.0139], ["N", 0.658, 0.1602, 0.0122], ["N", 0.8304, 0.4981, 0.0154], ["N", 0.9944, 0.8317, 0.0148], ["N", 0.9973, 0.3304, 0.0137], ["Ga", 0.1668, 0.6651, 0.0583], ["Ga", 0.3368, 0.0026, 0.0567], ["Ga", 0.165, 0.1657, 0.0566], ["Ga", 0.3332, 0.5009, 0.057], ["Ga", 0.4998, 0.8333, 0.0553], ["Ga", 0.5002, 0.3333, 0.0574], ["Ga", 0.6674, 0.6681, 0.0573], ["Ga", 0.835, 0.0016, 0.0564], ["Ga", 0.6649, 0.1649, 0.0558], ["Ga", 0.8329, 0.4999, 0.0575], ["Ga", 0.9977, 0.8335, 0.0575], ["Ga", 0.9991, 0.3318, 0.0567], ["N", 0.0, 0.5, 0.0712], ["N", 0.1667, 0.8333, 0.0712], ["N", 0.0, 0.0, 0.0712], ["N", 0.1667, 0.3333, 0.0712], ["N", 0.3333, 0.6667, 0.0712], ["N", 0.3333, 0.1667, 0.0712], ["N", 0.5, 0.5, 0.0712], ["N", 0.6667, 0.8333, 0.0712], ["N", 0.5, 0.0, 0.0712], ["N", 0.6667, 0.3333, 0.0712], ["N", 0.8333, 0.6667, 0.0712], ["N", 0.8333, 0.1667, 0.0712], ["Ga", 0.0, 0.5, 0.1142], ["Ga", 0.1667, 0.8333, 0.1142], ["Ga", 0.0, 0.0, 0.1142], ["Ga", 0.1667, 0.3333, 0.1142], ["Ga", 0.3333, 0.6667, 0.1142], ["Ga", 0.3333, 0.1667, 0.1142], ["Ga", 0.5, 0.5, 0.1142], ["Ga", 0.6667, 0.8333, 0.1142], ["Ga", 0.5, 0.0, 0.1142], ["Ga", 0.6667, 0.3333, 0.1142], ["Ga", 0.8333, 0.6667, 0.1142], ["Ga", 0.8333, 0.1667, 0.1142], ["N", 0.1667, 0.6667, 0.1283], ["N", 0.3333, 1.0, 0.1283], ["N", 0.1667, 0.1667, 0.1283], ["N", 0.3333, 0.5, 0.1283], ["N", 0.5, 0.8333, 0.1283], ["N", 0.5, 0.3333, 0.1283], ["N", 0.6667, 0.6667, 0.1283], ["N", 0.8333, 1.0, 0.1283], ["N", 0.6667, 0.1667, 0.1283], ["N", 0.8333, 0.5, 0.1283], ["N", 0.0, 0.8333, 0.1283], ["N", 1.0, 0.3333, 0.1283], ["Ga", 0.1667, 0.6667, 0.1714], ["Ga", 0.3333, 1.0, 0.1714], ["Ga", 0.1667, 0.1667, 0.1714], ["Ga", 0.3333, 0.5, 0.1714], ["Ga", 0.5, 0.8333, 0.1714], ["Ga", 0.5, 0.3333, 0.1714], ["Ga", 0.6667, 0.6667, 0.1714], ["Ga", 0.8333, 1.0, 0.1714], ["Ga", 0.6667, 0.1667, 0.1714], ["Ga", 0.8333, 0.5, 0.1714], ["Ga", 0.0, 0.8333, 0.1714], ["Ga", 1.0, 0.3333, 0.1714], ["N", 0.0, 0.5, 0.1854], ["N", 0.1667, 0.8333, 0.1854], ["N", 0.0, 0.0, 0.1854], ["N", 0.1667, 0.3333, 0.1854], ["N", 0.3333, 0.6667, 0.1854], ["N", 0.3333, 0.1667, 0.1854], ["N", 0.5, 0.5, 0.1854], ["N", 0.6667, 0.8333, 0.1854], ["N", 0.5, 0.0, 0.1854], ["N", 0.6667, 0.3333, 0.1854], ["N", 0.8333, 0.6667, 0.1854], ["N", 0.8333, 0.1667, 0.1854], ["Ga", 0.0, 0.5, 0.2285], ["Ga", 0.1667, 0.8333, 0.2285], ["Ga", 0.0, 0.0, 0.2285], ["Ga", 0.1667, 0.3333, 0.2285], ["Ga", 0.3333, 0.6667, 0.2285], ["Ga", 0.3333, 0.1667, 0.2285], ["Ga", 0.5, 0.5, 0.2285], ["Ga", 0.6667, 0.8333, 0.2285], ["Ga", 0.5, 0.0, 0.2285], ["Ga", 0.6667, 0.3333, 0.2285], ["Ga", 0.8333, 0.6667, 0.2285], ["Ga", 0.8333, 0.1667, 0.2285], ["N", 0.1667, 0.6667, 0.2426], ["N", 0.3333, 1.0, 0.2426], ["N", 0.1667, 0.1667, 0.2426], ["N", 0.3333, 0.5, 0.2426], ["N", 0.5, 0.8333, 0.2426], ["N", 0.5, 0.3333, 0.2426], ["N", 0.6667, 0.6667, 0.2426], ["N", 0.8333, 1.0, 0.2426], ["N", 0.6667, 0.1667, 0.2426], ["N", 0.8333, 0.5, 0.2426], ["N", 0.0, 0.8333, 0.2426], ["N", 1.0, 0.3333, 0.2426], ["H", 0.3333, 1.0, 0.265], ["H", 0.1667, 0.1667, 0.265], ["H", 0.3333, 0.5, 0.265], ["H", 0.5, 0.8333, 0.265], ["H", 0.6667, 0.6667, 0.265], ["H", 0.6667, 0.1667, 0.265], ["H", 0.8333, 0.5, 0.265], ["H", 0.0, 0.8333, 0.265], ["H", 1.0, 0.3333, 0.265], ["Ga", 0.4879, 0.201, 0.7377], ["Al", 0.2218, 0.2173, 0.7428], ["O", 0.2309, 0.4695, 0.9067], ["O", 0.6805, 0.8729, 0.6621], ["O", 0.9876, 0.9347, 0.8267], ["O", 0.6997, 0.4551, 0.852], ["Al", 0.9575, 0.9232, 0.7364], ["Al", 0.2299, 0.9341, 0.7601], ["O", 0.0092, 0.6655, 0.6998], ["Al", 0.7949, 0.6128, 0.7784], ["O", 0.1816, 0.9613, 0.7951], ["O", 0.1893, 0.8968, 0.8608], ["O", 0.6336, 0.57, 0.7598], ["O", 0.657, 0.0561, 0.7162], ["O", 0.0595, 0.6801, 0.8194], ["O", 0.4383, 0.421, 0.8526], ["O", 0.2034, 0.2209, 0.7035], ["O", 0.4697, 0.1866, 0.696], ["O", 0.3411, 0.7705, 0.9086], ["O", 0.4849, 0.8977, 0.825], ["O", 0.9453, 0.0051, 0.7683], ["O", 0.7942, 0.1579, 0.9573], ["O", 0.0754, 0.7351, 0.9193], ["Al", 0.8496, 0.6536, 0.692], ["O", 0.1695, 0.3029, 0.6557], ["O", 0.2186, 0.2103, 0.7826], ["Al", 0.2567, 0.7902, 0.941], ["O", 0.2015, 0.7738, 0.7498], ["Al", 0.8639, 0.0506, 0.8749], ["Al", 0.379, 0.6653, 0.6944], ["O", 0.2646, 0.6438, 0.9589], ["Ga", 0.8359, 0.3626, 0.9392], ["O", 0.1497, 0.0119, 0.738], ["O", 0.6494, 0.9102, 0.9112], ["O", 0.7799, 0.8689, 0.8652], ["O", 0.9243, 0.0849, 0.9116], ["O", 0.9259, 0.7208, 0.7526], ["Al", 0.1855, 0.3595, 0.7898], ["O", 0.6985, 0.6436, 0.9058], ["O", 0.4799, 0.3897, 0.9158], ["Al", 0.0013, 0.7864, 0.9478], ["Al", 0.1244, 0.5625, 0.8329], ["O", 0.3018, 0.1246, 0.6529], ["Al", 0.6596, 0.4997, 0.9385], ["O", 0.7454, 0.8757, 0.9619], ["O", 0.6784, 0.3585, 0.9605], ["O", 0.5181, 0.5039, 0.9622], ["Al", 0.1455, 0.6559, 0.6762], ["O", 0.2114, 0.2276, 0.9093], ["Al", 0.6192, 0.3516, 0.6831], ["O", 0.9807, 0.0268, 0.6559], ["O", 0.4548, 0.8466, 0.7007], ["Al", 0.8657, 0.1048, 0.7845], ["O", 0.8136, 0.68, 0.8134], ["Al", 0.6448, 0.7593, 0.8914], ["O", 0.3173, 0.2051, 0.9608], ["Al", 0.0886, 0.7361, 0.8816], ["O", 0.6846, 0.513, 0.7019], ["Al", 0.3014, 0.6212, 0.8824], ["O", 0.6504, 0.2463, 0.7576], ["Al", 0.0385, 0.659, 0.7389], ["O", 0.8002, 0.7698, 0.7115], ["Ga", 0.5804, 0.0468, 0.8478], ["O", 0.9424, 0.4321, 0.8414], ["Al", 0.6264, 0.6136, 0.7224], ["O", 0.7948, 0.1504, 0.658], ["O", 0.2729, 0.5473, 0.8429], ["O", 0.9831, 0.3545, 0.9188], ["O", 0.3914, 0.1934, 0.8664], ["O", 0.7574, 0.3281, 0.7037], ["Al", 0.5722, 0.845, 0.8017], ["O", 0.8088, 0.2362, 0.8029], ["Al", 0.1382, 0.4764, 0.9416], ["Al", 0.6226, 0.9884, 0.6791], ["O", 0.2019, 0.3694, 0.9598], ["O", 0.214, 0.843, 0.661], ["O", 0.4153, 0.3139, 0.7449], ["Al", 0.3332, 0.0279, 0.8812], ["Al", 0.765, 0.5533, 0.8847], ["O", 0.5766, 0.1931, 0.8293], ["Al", 0.9133, 0.2591, 0.8379], ["O", 0.1551, 0.8191, 0.967], ["O", 0.9922, 0.3001, 0.6977], ["Al", 0.3599, 0.3721, 0.9444], ["O", 0.0394, 0.9689, 0.9549], ["Al", 0.3707, 0.3214, 0.8856], ["O", 0.4814, 0.6691, 0.8751], ["Al", 0.8741, 0.5577, 0.8326], ["Al", 0.7888, 0.8244, 0.8264], ["Al", 0.8419, 0.8896, 0.6775], ["O", 0.5483, 0.3567, 0.8006], ["O", 0.9888, 0.4821, 0.745], ["O", 0.4468, 0.9395, 0.9527], ["Al", 0.6674, 0.2835, 0.7972], ["O", 0.0181, 0.2014, 0.8078], ["Ga", 0.3176, 0.2867, 0.672], ["Al", 0.0726, 0.2773, 0.9016], ["O", 0.833, 0.6572, 0.9597], ["Al", 0.4979, 0.9234, 0.7367], ["O", 0.8223, 0.4688, 0.7914], ["O", 0.0164, 0.222, 0.8648], ["O", 0.8479, 0.7333, 0.6586], ["Al", 0.7891, 0.0128, 0.9383], ["O", 0.921, 0.6684, 0.8666], ["O", 0.266, 0.0033, 0.9162], ["O", 0.4921, 0.4135, 0.659], ["Al", 0.04, 0.1727, 0.6841], ["O", 0.4928, 0.0243, 0.8847], ["O", 0.1543, 0.6341, 0.8703], ["Al", 0.077, 0.0586, 0.798], ["O", 0.7725, 0.4578, 0.9139], ["O", 0.7156, 0.3593, 0.6524], ["O", 0.8889, 0.2268, 0.755], ["Al", 0.36, 0.0225, 0.6714], ["Al", 0.4761, 0.428, 0.7775], ["O", 0.5902, 0.7084, 0.8192], ["O", 0.4812, 0.6029, 0.7075], ["O", 0.4068, 0.017, 0.7467], ["Al", 0.1957, 0.088, 0.9349], ["Al", 0.7617, 0.2218, 0.7319], ["O", 0.7658, 0.1171, 0.8574], ["O", 0.9945, 0.4822, 0.9623], ["Al", 0.9363, 0.3927, 0.7803], ["O", 0.3078, 0.6573, 0.6582], ["O", 0.1026, 0.4634, 0.7969], ["O", 0.7579, 0.9542, 0.806], ["Al", 0.4381, 0.5681, 0.8361], ["O", 0.9296, 0.0184, 0.7068], ["O", 0.1765, 0.3576, 0.7485], ["O", 0.2008, 0.5829, 0.7065], ["Al", 0.0937, 0.4224, 0.7259], ["Ga", 0.8693, 0.3339, 0.6731], ["O", 0.506, 0.0189, 0.6561], ["O", 0.3701, 0.4748, 0.7971], ["Al", 0.0985, 0.8546, 0.8261], ["Al", 0.4982, 0.925, 0.9152], ["O", 0.0078, 0.5078, 0.656], ["Al", 0.5261, 0.322, 0.8407], ["O", 0.5417, 0.851, 0.7644]]}, "definitions": "The barrier for holes is the channel's valence edge less the insulator's, and that for electrons is the insulator's conduction edge less the channel's. By our own rule, the glass's valence edge passes over one filled level for every 20 anions, which in oxides usually puts it 0.2 to 0.7 eV under the highest, and with nitrogen can put it further. Its conduction edge passes over up to as many empty levels that are spread over fewer than ten atoms.", "run_times": ["r²SCAN and HSE06 on the channel's crystal (4 atoms): 11 s on 16 vCPUs (Intel Xeon).", "melt, quench and vibrations of the glass with PET-MAD, 6 runs (125 atoms): 2,882 to 3,469 s each on 4 vCPUs (AMD EPYC).", "r²SCAN relaxation of the glass in the DFT code, 6 runs (125 atoms): 82 to 259 s each on 16 vCPUs (AMD EPYC).", "levels of the glass in the DFT code, once with HSE06 and twice with dielectric-dependent PBE0, 6 runs (125 atoms): 186 to 327 s each on 16 vCPUs (AMD EPYC).", "melt and quench of the insulator on the channel with PET-MAD, 10 runs (307 atoms): 750 to 2,864 s each on 16 vCPUs (AMD EPYC, Intel Xeon).", "r²SCAN relaxation of the stack in the DFT code, 10 runs (397 atoms): 287 to 621 s each on 16 vCPUs (AMD EPYC, Intel Xeon)."]}